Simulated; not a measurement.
{"formula": "La2RhPdP2O2", "space_group": "P-4m2", "property": "relaxed structure and formation energy", "method": {"name": "r²SCAN", "program": "dft", "known_error": "On compounds other than oxides and halides in our tests, it missed measured formation enthalpies by 0.06 eV per atom and volumes by 1.6% on average. Its competing phases and elements may have used any of our builds. Put on one zero, their energies agreed within 0.13 meV per atom in nine of ten, but about one magnetic run in fifty ended in another state."}, "notes": ["A learned potential took the relaxation's first steps, and DFT finished it. No distortion of lower symmetry was looked for, except any that an order of spins or orbitals brings, so the crystal may be unstable against one.", "The hull is built from a list of measured and predicted phases of these elements, in the same method. Most of those were relaxed by a learned potential and then loosely by DFT, which in a few left the potential's cell as it was.", "In our tests the cohesive energies of 22 transition metals missed by 0.4 eV per atom on average, and a compound carries its elements' errors in proportion.", "The states at the Fermi level are averaged over about 0.1 eV.", "A label such as O1 counts that element's sites, in the structure's order.", "Our list of phases has no other structure of this formula, so none was compared."], "structure": {"cell": {"a": 4.12, "c": 8.381}, "sites": [["La", "2g", 0, 0.5, 0.357], ["Rh", "1a", 0, 0, 0], ["Pd", "1b", 0.5, 0.5, 0], ["P", "2g", 0, 0.5, 0.8597], ["O", "1c", 0.5, 0.5, 0.5], ["O", "1d", 0, 0, 0.5]], "relaxed_in": "r²SCAN", "before_relaxation": {"source": "a calculated one from the Open Quantum Materials Database", "space_group": "P-4m2", "cell": {"a": 4.123, "c": 8.355}, "sites": [["La", "2g", 0, 0.5, 0.3571], ["Rh", "1a", 0, 0, 0], ["Pd", "1b", 0.5, 0.5, 0], ["P", "2g", 0, 0.5, 0.8569], ["O", "1c", 0.5, 0.5, 0.5], ["O", "1d", 0, 0, 0.5]]}}, "values": {"formation_energy_eV_per_atom": -2.163, "energy_above_hull_meV_per_atom": 25, "cohesive_energy_eV_per_atom": 5.9, "band_gap_eV": 0.0, "states_at_fermi_level_per_eV_per_atom": 0.36, "unenhanced_sommerfeld_coefficient_mJ_per_K2_per_mol_of_atoms": 0.85, "density_g_per_cm3": 6.78, "volume_Å3_per_atom": 17.78, "magnetic_order": "none", "dimensions_of_bonding": 3, "is_polar": false, "nearest_neighbours_Å": {"Pd–P": 2.37, "Rh–P": 2.37, "La–O": 2.38}, "neighbours": {"La": "4 O at 2.38 Å and 4 P at 3.43 Å", "Rh": "4 P at 2.37 Å and 4 Pd at 2.91 Å [RhP₄ tetrahedron, angles 104 to 121°]", "Pd": "4 P at 2.37 Å and 4 Rh at 2.91 Å [PdP₄ tetrahedron, angles 104 to 121°]", "P": "2 Rh at 2.37 Å, 2 Pd at 2.37 Å and 4 La at 3.43 Å", "O1": "4 La at 2.38 Å", "O2": "4 La at 2.38 Å"}, "shortest_distances_of_other_pairs_Å": {"La–Rh": 3.63, "La–Pd": 3.63, "La–La": 3.77}, "lowest_mixture_of_other_formulas": [{"formula": "LaRhPO", "space_group": "P4/nmm", "share_of_atoms": 0.494, "formation_energy_eV_per_atom": -2.265, "structure_is_from": "Alexandria"}, {"formula": "La2Pd4P3", "space_group": "I-4m2", "share_of_atoms": 0.281, "formation_energy_eV_per_atom": -1.188, "structure_is_by_analogy": true}, {"formula": "La3O3(PO4)", "space_group": "C2/m", "share_of_atoms": 0.172, "formation_energy_eV_per_atom": -3.499, "structure_is_from": "the Materials Project"}, {"formula": "La4P3O4", "space_group": "Amm2", "share_of_atoms": 0.047, "formation_energy_eV_per_atom": -2.768, "structure_is_by_analogy": true}, {"formula": "RhP3", "space_group": "Im-3", "share_of_atoms": 0.006, "formation_energy_eV_per_atom": -0.667, "structure_is_from": "the Materials Project"}], "energy_above_that_mixture_meV_per_atom": 25}, "notes_on_the_results": {"notes": ["Through its 4 P and 4 O, La shares faces with 4 La, edges with 4 La, 2 Rh and 2 Pd, and corners with 4 La, 4 Rh and 4 Pd. Through its 4 P, Rh shares edges with 4 La and 4 Pd, and corners with 8 La and 4 Rh (Rh–P–Rh 121°). Through its 4 P, Pd shares edges with 4 La and 4 Rh, and corners with 8 La and 4 Pd (Pd–P–Pd 121°).", "The formation energy is relative to double hcp La, fcc Rh, fcc Pd (ferromagnetic in r²SCAN, unlike the real metal; the moments lower that metal by about 10 meV per Pd atom), black P (measured enthalpies usually start from red P or else from white P, which lies higher) and O₂ molecules.", "No lower state came from starting with parallel or opposed spins."]}, "run_times": {"relaxation_and_ground_state": ["The learned potential PET-MAD, first guess at the structure, which DFT may not use (8 atoms): 17 s on 4 vCPUs (AMD EPYC).", "r²SCAN single point, 11 runs: from 12 s (8 atoms, 216 k-points, light settings) to 36 s (16 atoms, 144 k-points, spin-polarised, light settings) on 4 vCPUs (AMD EPYC), summing to 3.6 min.", "r²SCAN single point (16 atoms, 144 k-points, spin-polarised, light settings): 17 s on 16 vCPUs (AMD EPYC).", "r²SCAN relaxation (8 atoms, 294 k-points, 6 steps): 23 s on 4 vCPUs (AMD EPYC).", "r²SCAN relaxation (8 atoms, 576 k-points, 5 steps): 11 s on 16 vCPUs (AMD EPYC).", "r²SCAN single point with band energies (8 atoms, 294 k-points, bands at 160 k-points): 21 s on 4 vCPUs (AMD EPYC).", "Together these used 26 vCPU-minutes."]}}